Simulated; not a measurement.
{"formula": "Lu2MnS4", "space_group": "Fd-3m", "property": "vacancy", "of": {"defect": "S vacancy", "charge": 0}, "method": {"name": "r²SCAN supercell, relaxed in a fixed cell", "program": "dft", "known_error": "In 25 pure metals the vacancy's energy was 0.3 eV from the measured one on average and up to 1.1 eV off, and five vacancies other than O's in compounds with a gap were 0.2 to 1.1 eV too low; no alloy or metallic compound was checked, and of magnetic compounds only two oxides, whose O vacancies were 0.3 and 0.9 eV too high."}, "notes": ["It is in an antiferromagnetic supercell of 84 atoms that repeats every 10.9 Å.", "In the compound the chemical potential of S is at most its element's, and wherever it is lower, the vacancy costs less by as much.", "Only the neutral defect was calculated, though in a crystal with a gap a charged one may cost less.", "The remaining notes are on the crystal's structure and ground state.", "r²SCAN can choose the wrong magnetic order, or give one to a crystal that really has none."], "caution": "The crystal's structure or ground state is in some doubt; see the notes after the results.", "values": {"formation_energy_with_its_atom_put_in_its_element_eV": 4.98, "the_same_with_no_atom_moved_eV": 5.14, "element_as": "orthorhombic S₈ (space group Fddd)", "change_of_net_moment_muB": 0.0}, "structure": {"origin_choice": 2, "cell": {"a": 10.899}, "sites": [["Lu", "16c", 0, 0, 0], ["Mn", "8b", 0.375, 0.375, 0.375], ["S", "32e", 0.2453, 0.2453, 0.2453]], "relaxed_in": "r²SCAN", "starting_structure": "a measured one from the Crystallography Open Database"}, "ground_state": {"method": "r²SCAN", "program": "dft", "energy_above_hull_meV_per_atom": 0, "magnetic_order": "antiferromagnetic"}, "notes_on_the_results": {"notes": ["A magnetic order or a slight distortion makes its S atoms unlike, and this is the cheapest that was calculated.", "Relaxing moves the nearest atoms: 1 Mn by 0.48 Å inwards; 3 Lu by 0.03 Å inwards.", "The crystal's gap in r²SCAN is 1.96 eV, and the vacancy leaves 2.0 electrons in it, about 1.1 eV above the valence band.", "A learned potential (PET-OMat) gave DFT its first guesses. It also pushed the atoms around this vacancy to look for other minima, and the lowest that it reached in that way led DFT to a higher form. From the undistorted crystal, DFT reached the same energy. Also relaxed: another S from its first guess, at the same energy (its largest move is Mn's 0.49 Å and its highest filled level lies about 1.2 eV above the valence band); another S from a pushed guess, 0.13 eV higher (its largest move is Mn's 1.25 Å, its shortest new contact is Mn–S at 3.45 Å and its highest filled level lies about 2.2 eV above the valence band); S from a pushed guess, 0.14 eV higher (its largest move is Mn's 1.52 Å, its shortest new contact is Mn–S at 3.21 Å and its highest filled level lies about 2.2 eV above the valence band).", "The remaining notes are on the crystal's structure and ground state.", "Without a U, the gap in r²SCAN of a compound with moments on an open d shell can be several times too narrow."]}, "run_times": {"this_property": ["The learned potential PET-OMat, relaxations of a supercell with a vacancy (83 atoms, 2 defect positions): 67 s on 16 vCPUs (Intel Xeon).", "r²SCAN relaxation in a fixed cell, 8 runs (6 k-points, spin-polarised): from 1.8 min (83 atoms, 6 steps) to 18 min (83 atoms, 10 steps) on 16 vCPUs, summing to 58 min.", "r²SCAN single point, 9 runs (spin-polarised): from 33 s (28 atoms, 45 k-points) to 6.3 min (83 atoms, 15 k-points) on 16 vCPUs, summing to 29 min.", "r²SCAN single point (28 atoms, 18 k-points, spin-polarised): 29 s on 4 vCPUs (Intel Xeon).", "Together these used 23 vCPU-hours.", "Its runs, timed or not, include those on the perfect crystal, but not any shared ones behind its element's energy."]}}